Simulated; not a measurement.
{"formula": "CuInSnSe4", "space_group": "I-4", "property": "surface energy and band edges", "of": {"face": "(1 0 1)", "terminations": ["Se, with Cu at 0.63 Å beneath it as cut", "Se, with In at 0.78 Å beneath it as cut"]}, "method": {"name": "r²SCAN+rVV10 on a slab", "program": "dft"}, "notes": ["The cut breaks 2.8 Cu–Se (2.41 Å) and 2.8 In–Se (2.60 Å) bonds per nm², for the two new faces together.", "The slab's two sides differ, so its energy and stress are their means, and any pair of numbers is in the order of the terminations.", "The slab is bare and stoichiometric. A learned potential (PET-OMat) chose its cut.", "The values leave out spin–orbit coupling.", "The remaining notes are on the crystal's structure and ground state.", "r²SCAN+rVV10 puts Cu's and Ag's filled d levels too high, so such a compound's gap is typically 0.6 to 1.1 eV too narrow, and can close."], "caution": "Some of these results are doubtful; see the notes after them.", "structure": {"cell": {"a": 5.715, "c": 11.284}, "sites": [["Cu", "2a", 0, 0, 0], ["In", "2b", 0, 0, 0.5], ["Sn", "2c", 0, 0.5, 0.25], ["Se", "8g", 0.2154, 0.2548, 0.8693]], "relaxed_in": "r²SCAN+rVV10", "starting_structure": "a calculated one from the Materials Project", "slab": {"atoms": 28, "thickness_A": 20.4, "surface_cell": {"a": 5.72, "b": 6.94, "gamma": 114.3}}}, "values": {"mean_surface_energy_J_per_m2": null, "ionisation_energy_eV": null, "electron_affinity_eV": null}, "ground_state": {"method": "r²SCAN+rVV10", "program": "dft", "energy_above_hull_meV_per_atom": 14, "magnetic_order": "none"}, "notes_on_the_results": {"notes": ["As cut, the slab has an electric field inside, from a polar cut or from charge that passes between its sides, and it wasn't relaxed. Another termination of this face needn't have one. Such a field tilts a slab's levels, and makes its energy depend on its thickness. So its figures are unreliable, and none is given as a value."], "on_the_method": {"known_error": "None applies, since it gives no value."}}, "run_times": {"this_property": ["The learned potential PET-OMat, first guess at the structure, which DFT may not use (7 atoms): 8 s on 4 vCPUs (Intel Xeon).", "The learned potential PET-OMat, screening and relaxations of candidate slabs, 3 runs (at most 128 atoms): from 51 s (1 face) to 4.5 min (14 faces) on 16 vCPUs, summing to 6.5 min.", "r²SCAN+rVV10 relaxation in a fixed cell (28 atoms, 8 k-points, cell with vacuum, 6 steps): 2.4 min on 4 vCPUs (Intel Xeon 6975P-C).", "r²SCAN+rVV10 single point, 3 runs: from 16 s (7 atoms, 180 k-points) to 2.9 min (7 atoms, 1,040 k-points) on 4 vCPUs (Intel Xeon), summing to 4.8 min.", "r²SCAN+rVV10 single point (14 atoms, 650 k-points): 7 s on one H100 GPU.", "r²SCAN+rVV10 single point (14 atoms, 90 k-points): 14 s on 16 vCPUs (AMD EPYC).", "r²SCAN+rVV10 relaxation in a fixed cell, 8 runs (cell with vacuum): from 63 s (42 atoms, 8 k-points, 5 steps) to 9.2 min (56 atoms, 21 k-points, 7 steps) on 16 vCPUs (Intel Xeon), summing to 27 min.", "r²SCAN+rVV10 single point, 22 runs: from 17 s (28 atoms, 6 k-points, cell with vacuum) to 8.8 min (56 atoms, 50 k-points, cell with vacuum) on 16 vCPUs (Intel Xeon), summing to 51 min.", "r²SCAN+rVV10 single point, 2 runs: 51 s (7 atoms, 175 k-points) and 1.9 min (14 atoms, 105 k-points) on 4 vCPUs (Intel Xeon).", "r²SCAN+rVV10 single point with band energies, 3 runs (cell with vacuum): from 2.3 min (42 atoms, 15 k-points, bands at 18 k-points) to 4.6 min (56 atoms, 15 k-points, bands at 22 k-points) on 16 vCPUs (Intel Xeon), summing to 9.9 min.", "r²SCAN+rVV10 single point with band energies, 2 runs (7 atoms, bands at 1 k-point): 12 s (75 k-points) and 16 s (5×5×5 k-mesh) on 4 vCPUs (Intel Xeon).", "HSE06 single point with band energies (7 atoms, 75 k-points, bands at 1 k-point): 25 s on 16 vCPUs (Intel Xeon).", "HSE06 single point, 4 runs (cell with vacuum): from 71 s (28 atoms, 6 k-points) to 18 min (42 atoms, 8 k-points) on 16 vCPUs, summing to 26 min.", "Together these used 33 vCPU-hours and 7 s of an H100.", "These runs were for 5 cuts of its faces together."]}}